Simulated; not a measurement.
{"formula": "CoRu7", "space_group": "P-6m2", "property": "magnetic ground state among collinear orders", "method": {"name": "r²SCAN", "program": "dft", "known_error": "On metals of V to Ni other than oxides and halides in our tests, it told rightly whether a magnet has a net moment or is an antiferromagnet in 82 of 96, made strong magnets' net moments 14% too large on average, and gave moments to 13 of 22 that have no magnetic order. Its competing phases and elements may have used one too. Put on one zero, their energies agreed within 0.13 meV per atom in nine of ten, but about one magnetic run in fifty ended in another state."}, "notes": ["The moments are spins alone, and a site's is that within a sphere whose radius is about 0.4 of its atom's shortest bond.", "A label such as Ru3 counts that element's sites, in the structure's order.", "r²SCAN puts the magnetic metals Cr, Fe and Co too low in energy beside many of their compounds, so one that has been made can seem unstable, most of all where that element is among its competing phases.", "r²SCAN can give a metal moments that are too large, or that the real one lacks, and can choose the wrong order."], "caution": "Some of these results are doubtful; see the notes after them.", "structure": {"cell": {"a": 5.368, "c": 4.224}, "sites": [["Co", "1a", 0, 0, 0], ["Ru", "1d", "1/3", "2/3", 0.5], ["Ru", "3j", 0.5001, 0.4999, 0], ["Ru", "3k", 0.838, 0.162, 0.5]], "relaxed_in": "r²SCAN", "starting_structure": "an ordered model of a disordered alloy, made by putting other elements into a structure from the Materials Project or the Crystallography Open Database and relaxing it with the learned potential PET-OMat"}, "values": {"magnetic_order": "antiferromagnetic", "kind_of_order_is_decided_in_this_method": true, "net_moment_μB_per_formula_unit": 0.0, "site_moments_μB": {"Co": [1.44, -1.44], "Ru3": [0.05, -0.05, 0.0]}, "list_of_orders": [{"order": "the ground state's order (spins opposed in none of the Co–Co pairs at 4.22 Å and 2/3 at 5.37 Å)", "energy_meV_per_magnetic_atom": -37}, {"order": "spins opposed in all of the Co–Co pairs at 4.22 Å and 2/3 at 5.37 Å", "energy_meV_per_magnetic_atom": -27}, {"order": "parallel spins (1.1 μB on Co)", "energy_meV_per_magnetic_atom": 0}, {"order": "spins opposed in all of the Co–Co pairs at 4.22 Å and none at 5.37 Å (1.1 μB on Co)", "energy_meV_per_magnetic_atom": 0.5}]}, "ground_state": {"method": "r²SCAN", "program": "dft", "energy_above_hull_meV_per_atom": 77}, "notes_on_the_results": {"notes": ["By their coarse meshes of k-points, the list's energies can be several meV off.", "Spins are parallel out to 4.22 Å, and opposed in 2/3 of the Co–Co pairs at 5.37 Å and in 2/3 at 6.83 Å. The spins form alternating (100) layers, 4.6 Å apart.", "This is the lowest state found from five collinear starts. The list's distances and energies, per Co, are from rougher runs with fewer k-points, on the structure relaxed from parallel spins. With the two compared states relaxed and with the full k-points, this state lies 39 meV per Co below parallel spins. The list leaves out the state without moments, which lies at +13.3.", "By our own fit to the orders' energies, the couplings compete. So a non-collinear order, which this search leaves out, is likely to be lower."]}}